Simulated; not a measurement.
{"formula": "Na2TbYSe4", "space_group": "P2/m", "property": "band gap", "method": {"name": "HSE06, without phonons or spin–orbit coupling", "program": "our DFT code", "known_error": "In our tests on six semiconductors with 4f electrons in the core, HSE06's gap was narrower than the measured one, mostly an edge of absorption, by 0.35 eV on average and by up to 0.6."}, "notes": ["Real 4f levels can lie within the gap, and absorb light below it.", "Coordinates of k are in the reciprocal axes of the conventional cell.", "The remaining notes are on the crystal's structure and ground state.", "Tb is calculated as trivalent, with its 4f electrons held in the core, so their moment and levels are left out. Its PAW file is pslibrary's, regenerated with an added f projector that was set by agreement with VASP."], "values": {"band_gap_eV": 2.63, "gap_type": "direct", "valence_top_at": "Γ", "conduction_bottom_at": "Γ", "least_direct_gap_eV": 2.63}, "structure": {"cell": {"a": 7.131, "b": 4.117, "c": 7.266, "beta": 109.08}, "sites": [["Na", "1a", 0, 0, 0], ["Na", "1e", 0.5, 0.5, 0], ["Tb", "1f", 0, 0.5, 0.5], ["Y", "1g", 0.5, 0, 0.5], ["Se", "2m", 0.245, 0, 0.7337], ["Se", "2n", 0.2561, 0.5, 0.2666]], "relaxed_in": "r²SCAN+rVV10", "starting_structure": "a calculated one from the Alexandria database"}, "ground_state": {"method": "r²SCAN+rVV10", "program": "our DFT code", "energy_above_hull_meV_per_atom": 0, "band_gap_eV": 2.18, "magnetic_order_without_4f_moments": "none"}, "notes_on_the_results": {"notes": ["The conduction bands are as low at the zone-boundary point k = (0.5, 0.5, −0.5), to within 0.01 eV."]}, "run_times": {"this_property": ["Our DFT code, HSE06 single point with band energies (8 atoms, 54 k-points, bands at 3 k-points): 2.0 min on 16 vCPUs (Intel Xeon)."]}}